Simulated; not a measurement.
{"formula": "Cs3Pu2Cl7", "space_group": "I4/mmm", "property": "magnetic ground state among collinear orders", "method": {"name": "r²SCAN+rVV10", "program": "dft", "known_error": "On compounds of Ce, Yb and the actinides in our tests, it told rightly whether a magnet has a net moment or is an antiferromagnet in 29 of 41, and gave moments to 30 of 43 that have no magnetic order."}, "notes": ["The moments are spins alone, and a site's is that within a sphere whose radius is about 0.4 of its atom's shortest bond.", "The values with spin–orbit coupling rest on a further run, with no atom moved and the spins started along c. All the others leave it out. A small change in an actinide's spin doesn't show that the coupling matters little.", "The polarisation is averaged over about 0.1 eV.", "A partly filled 5f shell has several states in r²SCAN, and a calculation can end in one that is up to 0.1 eV per atom above the lowest, with another gap and another ranking of the magnetic orders. In our tests, r²SCAN's volumes for metals with moments on plutonium ran from 6% too small to 10% too large. In our tests, r²SCAN put plutonium's dihalides, Pu₂Cl₅ and Pu₂Br₅ 50 to 150 meV per atom below mixtures of the metal and the trihalide. That is doubtful, since a study of the phase diagram of Pu and PuCl₃ found no lower chloride (Los Alamos report LADC-5728).", "The moments on plutonium are the spins alone, without the orbital moment, which opposes the spin and is usually as large or larger. The real moments on plutonium, and their order, may be quite different, and in many such metals they vanish. With five 5f electrons plutonium's real moment is about 1 μB at most, and with six it is zero, so a larger spin here doesn't mean a larger real moment.", "Without a U, r²SCAN+rVV10 can turn an insulating oxide or halide with moments into a metal.", "r²SCAN+rVV10 can give a metal moments that are too large, or that the real one lacks, and can choose the wrong order."], "caution": "Some of these results are doubtful; see the notes after them.", "structure": {"cell": {"a": 5.552, "c": 27.981}, "sites": [["Cs", "2a", 0, 0, 0], ["Cs", "4e", 0, 0, 0.1792], ["Pu", "4e", 0, 0, 0.3995], ["Cl", "2b", 0, 0, 0.5], ["Cl", "4e", 0, 0, 0.3001], ["Cl", "8g", 0, 0.5, 0.0946]], "relaxed_in": "r²SCAN+rVV10", "starting_structure": "a calculated one from the Alexandria database"}, "values": {"magnetic_order": "ferromagnetic", "kind_of_order_is_decided_in_this_method": false, "net_moment_μB_per_formula_unit": 12.0, "magnetisation_T": 0.32, "site_moments_μB": {"Pu": 5.34}, "spin_polarisation_at_fermi_level_percent": 99, "whole_band_gap_of_the_insulating_spin_eV": 5.76, "with_spin_orbit": {"sizes_of_spin_moments_μB": {"Pu": 5.14}, "net_spin_moment_μB_per_formula_unit": 11.72}, "without_it_on_the_same_k_points": {"sizes_of_spin_moments_μB": {"Pu": 5.33}, "net_spin_moment_μB_per_formula_unit": 12.0}, "list_of_orders": [{"order": "parallel spins", "energy_meV_per_magnetic_atom": 0}, {"order": "spins opposed in none of the Pu–Pu pairs at 5.55 Å, none at 5.63 Å and all at 9.24 Å", "energy_meV_per_magnetic_atom": 0.2}, {"order": "spins opposed in none of the Pu–Pu pairs at 5.55 Å, all at 5.63 Å and none at 9.24 Å", "energy_meV_per_magnetic_atom": 0.8}, {"order": "spins opposed in none of the Pu–Pu pairs at 5.55 Å, all at 5.63 Å and all at 9.24 Å", "energy_meV_per_magnetic_atom": 1.0}, {"order": "spins opposed in all of the Pu–Pu pairs at 5.55 Å, all at 5.63 Å and half at 9.24 Å", "energy_meV_per_magnetic_atom": 56}]}, "ground_state": {"method": "r²SCAN+rVV10", "program": "dft", "energy_above_hull_meV_per_atom": 45}, "notes_on_the_results": {"notes": ["By their coarse meshes of k-points, the list's energies can be several meV off.", "The magnetic order is undecided, since the lowest states are too close to rank with confidence. One of them has opposed spins and no net moment, and the values are for another. The pairs that Cl bridges at over 140° are Pu–Cl–Pu at 5.55 Å (173°) and 5.63 Å (180°).", "This is the lowest state found from nine collinear starts. The list's distances and energies, per Pu, are from rougher runs with fewer k-points, on the structure relaxed from parallel spins. With the full k-points, and relaxed only where that promised a gain, the best other state lies 0.1 meV per Pu higher. The list leaves out further states, from +10.7 up.", "It is a half-metal, with its gap in the minority spin. DFT can miss strong correlation in the 5f bands of plutonium, so the real states at the Fermi level may be quite different.", "Spin–orbit coupling takes the ground state's density of states at the Fermi level from 0.13 to 1.12 per eV per atom. So large a change may come from a sharp peak, and is then unreliable."]}}